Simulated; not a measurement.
{"formula": "In2AlSb3", "space_group": "I-4m2", "property": "barrier to an atom's migration", "of": {"atom": "Sb", "mechanism": "interstitial", "path": "the easiest"}, "method": {"name": "HSE06 in a supercell, on paths from nudged elastic bands in the learned potential PET-MAD", "program": "The DFT code, with UPET 0.3.1 and ASE 3.30 for the paths", "known_error": "In our tests on 21 barriers of charged defects in insulators, nearly all of them vacancies, HSE06 missed the measured one by 0.16 eV on average and was too low in 17, where r²SCAN missed by 0.13 eV; none of those defects was neutral."}, "notes": ["The barrier is the least energy, above the lowest form of one isolated interstitial, at which the hops that were found join into an endless path. The energy to make the interstitial, its binding to other defects, and zero-point motion are left out.", "The supercell has 54 atoms and repeats every 13.6 Å, with the crystal's lattice held. The supercell is neutral, but its interstitial may pass charge to the crystal's bands, and a real one may be charged. The lattice is r²SCAN+rVV10's, and HSE06's own could give another barrier. Nothing is added to HSE06 for the dispersion forces that the ground state's method has.", "The potential's own figures, the hops' lengths and the size corrections come from structures that the learned potential PET-MAD relaxed and DFT didn't. The potential was trained on r²SCAN.", "Each energy has its own size correction, for the strain between the defect and its periodic copies, which the potential finds in a cell of 324 atoms.", "HSE06 samples the supercell's whole zone with a mesh of 4 k-points.", "For such a defect a potential can be much farther from DFT than for a simple ion in a salt.", "An element's sites are numbered in the order in which the structure lists them.", "The search follows a limited number of forms and hops, and can miss a lower path.", "Fixed settings of the search for hops, unless a run says otherwise: BFGS relaxes the defect's forms to 0.015 eV/Å or for 150 steps, whichever comes first. Each hop is first relaxed halfway along, in up to 5 of the roomiest ways past the atoms in between. Only hops that may bear on a barrier, and a few more, get a band, by one of those ways. Another way gets one only if its middle lies below that band's top, so a lower way can be missed. A band starts with 5 to 9 images between its ends, and has springs of 1 eV/Å² and the improved tangent. FIRE moves it to 0.3 eV/Å or for 25 steps, and then, with its top image climbing and looser limits for the others, to 0.04 eV/Å or for 80 steps. A band that passes a resting place is split there. A top image that hasn't settled is then moved on its own, by BFGS. A hop is given up if its ends relax to other places, if over 0.12 eV/Å is left on its top image, or if an atom jumps over 2.2 Å between images. In a larger cell BFGS relaxes each form and saddle to 0.01 eV/Å or for 110 steps, with a saddle kept from moving along its unstable mode, or along its band if none is found. It counts as lost there if its fastest atom's distance to one of its 4 nearest neighbours changes by over 0.3 Å. Any band still running 120 minutes into the search is stopped, and so is any relaxation at 180 minutes.", "Fixed settings of the denser bands in PET-MAD: up to 12 hops that still have no saddle, and may decide the easiest path or the barrier that was asked for, get such bands from two starts, and keep the lower. Those have 7 to 35 images between their ends, whatever number the run has set, and springs of 5 eV/Å². FIRE moves them whole for up to 250 steps, and only then do their top images climb, by BFGS. They are given up 220 minutes into the search, and in this potential the search's other two limits on time are 180 minutes longer than usual.", "Fixed settings of DFT's correction of a hop: it takes up to 10 quasi-Newton steps, which start from the potential's force constants and move no atom over 0.2 Å. They end once the next is predicted to change the energy by under 0.02 eV, or 0.06 after the last that is allowed, and that change is added. A saddle whose first forces reach 0.15 eV/Å (rms) is also tested by a step off it, if any step is left. HSE06 takes its own such steps after the semilocal functional's, from that one's geometry and force constants wherever it has settled the cell.", "The values leave out spin–orbit coupling.", "The remaining notes are on the crystal's structure and ground state.", "Without spin–orbit coupling, a narrow gap in r²SCAN+rVV10 of a compound of Sb, Te, Hg or Tl can be too wide as well as too narrow.", "With spin–orbit coupling a gap in r²SCAN+rVV10 is usually too narrow, so it needn't be nearer the real one than the gap without."], "structure": {"cell": {"a": 4.519, "c": 19.214}, "sites": [["In", "4e", 0, 0, 0.3365], ["Al", "2a", 0, 0, 0], ["Sb", "2c", 0, 0.5, 0.25], ["Sb", "4f", 0, 0.5, 0.5762]], "relaxed_in": "r²SCAN+rVV10", "starting_structure": "a calculated one, made by putting other elements into a structure from the Materials Project or the Crystallography Open Database and relaxing it with the learned potential PET-OMat"}, "values": {"barrier_eV": 0.33, "path_crosses_the_crystal": "along a, or along a like direction in a separate row", "hops_calculated_in_DFT": [{"between": "form A and form A", "atoms_move_by_Å": [2.28, 2.28], "saddle_above_the_lowest_form_eV": 0.32}, {"between": "form A and form C", "atoms_move_by_Å": [2.44, 1.69], "saddle_above_the_lowest_form_eV": 0.33}, {"between": "form A and form C", "atoms_move_by_Å": [1.99, 1.69], "saddle_above_the_lowest_form_eV": 0.33}], "energy_above_the_lowest_form_eV": {"the form that turned up along a path": 0.0, "form A": 0.24, "form C": 0.27}, "neighbours_of_the_atom_that_moves_farthest": {"at_the_limiting_saddle": "2 Al at 2.53 to 2.71 Å and 2 Sb at 2.79 to 3.21 Å", "nearest_other_atom_there": "Sb at 3.51 Å", "nearest_Al_there_had_they_not_moved": "2.12 to 2.51 Å"}, "size_correction_in_the_barrier_eV": 0.01, "by_the_learned_potential_alone": {"barrier_eV": 0.46, "energies_along_the_limiting_hop_without_size_correction_eV": [0.18, 0.2, 0.28, 0.3, 0.45, 0.29, 0.2], "limiting_hop_bows_by_Å": 0.7}}, "ground_state": {"method": "r²SCAN+rVV10", "program": "dft", "energy_above_hull_meV_per_atom": 8, "magnetic_order": "none"}, "notes_on_the_results": {"notes": ["As the potential relaxes it, without DFT, the interstitial can rest in several forms. The lowest turned up only along one of the paths, and is a pair of Sb atoms 2.77 Å apart, in place of one on a site of Sb2. Form A, which is 0.10 eV higher, is at (0.19, 0.40, 0.44), with 1 Al at 2.54 Å and 2 Sb at 2.74 to 2.94 Å. Form B, which is 0.31 eV higher, is a pair of Sb atoms 2.80 Å apart, in place of one on a site of Sb1. Form C, which is 0.24 eV higher, is a pair of Sb atoms 2.78 Å apart, in place of one on a site of Sb2. Form D, which is 0.23 eV higher, is at (0.50, 0.20, 0.24), with 1 In at 2.70 Å and 2 Sb at 2.81 Å.", "For comparison, r²SCAN+rVV10 by the DFT code puts the limiting saddle 0.32 eV above the same form of the interstitial, with the same correction for the cell's size, where HSE06 has 0.33.", "The supercell's net moment is 0.5 μB with the interstitial at rest, and 0.5 at the saddle. Each was started from one pattern of spins, and other states of the spins or orbitals, which weren't searched, could shift the barrier.", "On the interstitial and the saddle as r²SCAN+rVV10 had relaxed them, HSE06 found forces of 0.03 and 0.05 eV/Å (rms), for which the change from relaxing, under 0.02 eV, was only estimated.", "Of 40 candidate hops, the potential has a finished band for 33. The search dropped 2 of the 40 beforehand, for lying over about 5 eV halfway or for sliding to another resting place. With no correction for the cell's size, it has the limiting hop's top at 0.45 eV. The lowest hops that this calculation left to the potential are one from form D to form D, of 1.37 Å, with its top at 0.30 eV; one from form D to form D, of 1.85 Å in the ab plane, at 0.30 eV; one from form A to form A, of 2.78 Å along a, at 0.41 eV. Those with no finished band include one from form A to form A, in which 2 atoms move, by 2.28 and 2.28 Å, whose roughly relaxed middle lies at 0.51 eV.", "In the supercell the potential has 0.46 eV for the saddle that limits its own easiest path, and on the same structures, with no atom moved, a second potential, PET-OMat, has 0.29 eV."]}, "run_times": {"this_property": ["HSE06 single point (6 atoms, 75 k-points): 15 s on 16 vCPUs (AMD EPYC).", "HSE06 single point, 6 runs (55 atoms, 4 k-points, spin-polarised): 1.9 to 3.3 min each on 32 vCPUs (AMD EPYC), summing to 14 min.", "r²SCAN+rVV10 single point (6 atoms, 75 k-points): 6 s on 4 vCPUs (AMD EPYC).", "r²SCAN+rVV10 single point, 12 runs (55 atoms, 4 k-points, spin-polarised): 26 to 39 s each on 16 vCPUs (AMD EPYC), summing to 6.4 min.", "The learned potential PET-MAD, relaxations and nudged elastic bands for an interstitial's hops, then single points of the smaller cell in PET-OMat (55 atoms, at least 33 paths, minima and saddles relaxed again with 325 atoms): 2.5 h on 16 vCPUs (AMD EPYC).", "The learned potential PET-MAD, finite-difference Hessian to precondition DFT's steps, 6 runs (55 atoms): 30 to 31 s each on 4 vCPUs (Intel Xeon), summing to 3.0 min.", "Together these used 49 vCPU-hours."]}}